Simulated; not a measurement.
{"formula": "NiSb2O4", "space_group": "P4_2/mbc", "property": "magnetic ground state among collinear orders", "method": {"name": "r²SCAN+U (U = 2.4 eV on Ni)", "program": "dft", "known_error": "On oxides and halides with a U in our tests, it told rightly whether a magnet has a net moment or is an antiferromagnet in 158 of 184, missed measured ordered moments by 0.3 μB on average, and gave an order to 10 of 11 that really have none. Its competing phases and elements may have used one too. Put on one zero, their energies agreed within 0.13 meV per atom in nine of ten, but about one magnetic run in fifty ended in another state."}, "notes": ["The moments are spins alone, and a site's is that within a sphere whose radius is about 0.4 of its atom's shortest bond.", "A label such as O2 counts that element's sites, in the structure's order.", "The values with spin–orbit coupling rest on a further run, with no atom moved and the spins started along c. All the others leave it out.", "In our tests on oxides of divalent Mn or Ni, the gap in r²SCAN with a U was mostly too narrow, by up to 1.8 eV."], "caution": "Some of these results are doubtful; see the notes after them.", "structure": {"cell": {"a": 8.436, "c": 5.948}, "sites": [["Ni", "4d", 0, 0.5, 0.25], ["Sb", "8h", 0.1645, 0.1725, 0], ["O", "8g", 0.1767, 0.6767, 0.25], ["O", "8h", 0.1367, 0.4011, 0]], "relaxed_in": "r²SCAN+U (U = 2.4 eV on Ni)", "starting_structure": "a measured one from the Crystallography Open Database"}, "values": {"magnetic_order": "antiferromagnetic", "kind_of_order_is_decided_in_this_method": true, "net_moment_μB_per_formula_unit": 0.0, "site_moments_μB": {"Ni": [1.7, -1.7], "O2": [0.07, -0.07]}, "with_spin_orbit": {"sizes_of_spin_moments_μB": {"Ni": 1.7}}, "without_it_on_the_same_k_points": {"sizes_of_spin_moments_μB": {"Ni": 1.7}}, "list_of_orders": [{"order": "the ground state's order (spins opposed in none of the Ni–Ni pairs at 2.97 Å, none at 5.95 Å and all at 5.97 Å)", "energy_meV_per_magnetic_atom": -6.2}, {"order": "spins opposed in none of the Ni–Ni pairs at 2.97 Å, none at 5.95 Å and half at 5.97 Å", "energy_meV_per_magnetic_atom": -3.1}, {"order": "spins opposed in all of the Ni–Ni pairs at 2.97 Å, none at 5.95 Å and none at 5.97 Å", "energy_meV_per_magnetic_atom": -2.7}, {"order": "spins opposed in half of the Ni–Ni pairs at 2.97 Å, all at 5.95 Å and none at 5.97 Å", "energy_meV_per_magnetic_atom": -2.5}, {"order": "parallel spins", "energy_meV_per_magnetic_atom": 0}]}, "measured": ["The measured magnetic order is antiferromagnetic, in a C-type pattern (quoted by de Laune et al., Journal of Materials Chemistry C, 2016).", "A real order can be non-collinear, or repeat over a longer distance than any of the few arrangements that are calculated."], "ground_state": {"method": "r²SCAN+U", "program": "dft", "energy_above_hull_meV_per_atom": 0}, "notes_on_the_results": {"notes": ["By their coarse meshes of k-points, the list's energies can be several meV off.", "Spins are parallel out to 5.95 Å, and opposed in all of the Ni–Ni pairs at 5.97 Å and in all at 6.67 Å. The spins form alternating (100) layers, 4.2 Å apart.", "This is the lowest state found from 11 collinear starts. The list's distances and energies, per Ni, are from rougher runs with fewer k-points, on the structure relaxed from parallel spins. With the full k-points, and relaxed only where that promised a gain, this state lies 6.2 meV per Ni below parallel spins. Relaxing this order promised next to no gain, so its structure is the one to which the parallel start relaxed. The list leaves out further states, from −2.2 up."]}}